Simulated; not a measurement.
{"formula": "K3In(IO3)6", "space_group": "P-1", "property": "spin–orbit splittings at the band edges", "method": {"name": "r²SCAN with spin–orbit coupling", "program": "dft", "known_error": "In our tests on 11 semiconductors with no atom heavier than tellurium, r²SCAN's split-off energies were typically 5% under the measured ones (in Carrier and Wei, arXiv:cond-mat/0403409), while its gaps are usually too narrow, and its spin splittings have had only one test against measurement (Sakano et al., arXiv:1205.3005)."}, "notes": ["The bands, and so the gap, were made self-consistent with spin–orbit coupling, with no atom moved.", "The crystal has an inversion, which with time reversal keeps every level twofold, so no band's spins are split.", "Coordinates of k are in the reciprocal axes of the conventional cell.", "The remaining notes are on the crystal's structure and ground state.", "The gap in r²SCAN is typically 20 to 30% too narrow, by our tests."], "values": {"r²SCAN_gap_without_the_coupling_eV": 3.8, "r²SCAN_gap_with_the_coupling_eV": 3.76, "valence_top_at": "zone-boundary point k = (−0.5, 0.5, 0.5)", "conduction_bottom_at": "near k = (0.25, −0.29, 0.44)", "valence_spin_splitting_meV": 0, "valence_spin_splitting_coefficient_α_eV_Å": 0, "conduction_spin_splitting_meV": 0, "conduction_spin_splitting_coefficient_α_eV_Å": 0}, "structure": {"cell": {"a": 6.938, "b": 7.066, "c": 10.648, "alpha": 98, "beta": 108.84, "gamma": 102.73}, "sites": [["K", "1a", 0, 0, 0], ["K", "2i", 0.3717, 0.0371, 0.7919], ["In", "1g", 0, 0.5, 0.5], ["I", "2i", 0.1382, 0.5592, 0.8798], ["I", "2i", 0.2171, 0.9673, 0.3977], ["I", "2i", 0.4386, 0.4652, 0.3056], ["O", "2i", 0.0049, 0.8559, 0.2347], ["O", "2i", 0.0555, 0.6159, 0.7097], ["O", "2i", 0.1109, 0.421, 0.0997], ["O", "2i", 0.115, 0.8189, 0.5043], ["O", "2i", 0.298, 0.807, 0.971], ["O", "2i", 0.312, 0.4639, 0.5408], ["O", "2i", 0.3893, 0.1968, 0.2637], ["O", "2i", 0.4133, 0.8473, 0.3765], ["O", "2i", 0.4418, 0.4625, 0.8144]], "relaxed_in": "r²SCAN", "starting_structure": "a measured one from the Crystallography Open Database"}, "ground_state": {"method": "r²SCAN", "program": "dft", "energy_above_hull_meV_per_atom": 0, "magnetic_order": "none"}, "notes_on_the_results": {"notes": ["Without the coupling, neither edge is a threefold level that lies clear of the other bands, so no split-off energy is given."]}, "run_times": {"this_property": ["r²SCAN+SOC single point with band energies (28 atoms, 24 k-points, with a search for the band edges over many further k-points): 41 s on 16 vCPUs (AMD EPYC)."]}}